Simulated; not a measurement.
{"formula": "Eu3UO6", "space_group": "R-3", "property": "relaxed structure and formation energy", "method": {"name": "r²SCAN", "program": "dft", "known_error": "On compounds of Pa to Cm in our tests, with or without rVV10, it missed over 50 measured formation enthalpies by 0.07 to 0.08 eV per atom and 147 volumes by 2.2% on average. Its competing phases and elements may have used any of our builds. Put on one zero, their energies agreed within 0.13 meV per atom in nine of ten, but about one magnetic run in fifty ended in another state."}, "notes": ["A learned potential took the relaxation's first steps, and DFT finished it. No distortion of lower symmetry was looked for, except any that an order of spins or orbitals brings, so the crystal may be unstable against one.", "The values with spin–orbit coupling rest on a further run, with no atom moved and the spins started along c. All the others leave it out. With Pa to Cm we haven't tested the coupling's effect on the formation energy against measurement, and it can differ much between functionals and between programs.", "The hull is built from a list of measured and predicted phases of these elements, in the same method. Most of those were relaxed by a learned potential and then loosely by DFT, which in a few left the potential's cell as it was.", "In our tests the cohesive energies of Th to Cm missed by up to 1 eV per atom.", "A label such as U1 counts that element's sites, in the structure's order.", "r²SCAN can make the volume of a compound of divalent Eu 5% too small.", "A partly filled 5f shell has several states in r²SCAN, and a calculation can end in one that is up to 0.1 eV per atom above the lowest, with another gap and another ranking of the magnetic orders.", "The moments on uranium are the spins alone, without the orbital moment, which opposes the spin and is usually as large or larger. The real moments on uranium, and their order, may be quite different, or they may vanish.", "Uranium has no stable isotope, so this crystal is radioactive.", "r²SCAN can give a metal moments that are too large, or that the real one lacks, and can choose the wrong order."], "caution": "Some of these results are doubtful; see the notes after them.", "values": {"formation_energy_eV_per_atom": -3.472, "energy_above_hull_meV_per_atom": 0, "cohesive_energy_eV_per_atom": 6.38, "band_gap_eV": 0.0, "states_at_fermi_level_per_eV_per_atom": 1.14, "unenhanced_sommerfeld_coefficient_mJ_per_K2_per_mol_of_atoms": 2.68, "density_g_per_cm3": 7.82, "volume_Å3_per_atom": 16.78, "magnetic_order": "ferrimagnetic", "kind_of_order_is_decided_in_this_method": false, "net_moment_μB_per_formula_unit": 20.0, "formation_energy_with_spin_orbit_eV_per_atom": -3.498, "band_gap_with_spin_orbit_eV": 0.0, "states_at_fermi_level_with_spin_orbit_per_eV_per_atom": 1.25, "dimensions_of_bonding": 3, "is_polar": false, "nearest_neighbours_Å": {"U–O": 2.16, "Eu–O": 2.37}, "neighbours": {"Eu": "6 O at 2.37 to 2.56 Å", "U1": "6 O at 2.16 Å [UO₆ octahedron, angles 85 to 95°]", "U2": "6 O at 2.17 Å [UO₆ octahedron, angles 83 to 97°]", "O1": "1 U at 2.16 Å and 3 Eu (1 at 2.39, 1 at 2.46 and 1 at 2.47 Å)", "O2": "1 U at 2.17 Å and 3 Eu (1 at 2.37, 1 at 2.46 and 1 at 2.56 Å)"}, "shortest_distances_of_other_pairs_Å": {"Eu–U": 3.51, "Eu–Eu": 3.63}, "lowest_mixture_of_other_formulas": [{"formula": "Eu2UO5", "space_group": "C2/c", "share_of_atoms": 0.8, "formation_energy_eV_per_atom": -3.51, "structure_is_by_analogy": true}, {"formula": "EuO", "space_group": "Fm-3m", "share_of_atoms": 0.2, "formation_energy_eV_per_atom": -3.03, "structure_is_from": "the Materials Project"}], "energy_above_that_mixture_meV_per_atom": -59}, "structure": {"cell": {"a": 9.955, "c": 11.733}, "sites": [["Eu", "18f", 0.0375, 0.2663, 0.2113], ["U", "3a", 0, 0, 0], ["U", "3b", 0, 0, 0.5], ["O", "18f", 0.0259, 0.1803, 0.8839], ["O", "18f", 0.0291, 0.2013, 0.4066]], "relaxed_in": "r²SCAN", "before_relaxation": {"source": "a guess, made by putting other elements into another crystal's structure, and relaxing or resizing it with learned potentials", "space_group": "R-3", "cell": {"a": 9.934, "c": 11.747}, "sites": [["Eu", "18f", 0.0374, 0.2663, 0.212], ["U", "3a", 0, 0, 0], ["U", "3b", 0, 0, 0.5], ["O", "18f", 0.0256, 0.1802, 0.8836], ["O", "18f", 0.0292, 0.2028, 0.4071]]}}, "notes_on_the_results": {"notes": ["The states at the Fermi level are averaged over about 0.1 eV. Its bands overlap so little that this average may be what gives it most of them, so they and the Sommerfeld coefficient are only rough.", "Through its 6 O, Eu shares edges with 4 Eu and 2 U, and corners with 4 Eu (Eu–O–Eu 118 to 122°) and 2 U. Through its 6 O, each U shares edges with 6 Eu, and corners with 6 Eu.", "The formation energy is relative to distorted bcc Eu (antiferromagnetic in r²SCAN), α-U and O₂ molecules.", "Learned potentials relaxed some other structures of this formula and put them higher, and DFT didn't calculate them, so one may still be lower. The nearest is in space group P2_1/c, and is estimated to lie about 35 meV per atom higher.", "The relaxed crystal is itself among the listed phases, one built by analogy with a form of Ca₃UO₆.", "The magnetic order is undecided, since the lowest states are too close to rank with confidence.", "It has no gap, as the valence and conduction bands overlap, by at least 0.03 eV. r²SCAN puts europium's filled 4f states too high, which often closes a gap, and then makes its magnetic order unreliable. In that functional the crystal's electrons nearly fill whole bands, so the real one may well be a semiconductor. r²SCAN puts the filled 5f levels of uranium too high and the empty ones too low, which can close a gap, and then makes its magnetic order unreliable. Such salts are usually insulators, so the real crystal may well have a gap."]}, "run_times": {"relaxation_and_ground_state": ["The learned potential PET-OMat, first guess at the structure, which DFT may not use (20 atoms): 12 s on 4 vCPUs (AMD EPYC).", "r²SCAN single point (20 atoms, 32 k-points, spin-polarised): 48 s on 4 vCPUs (Intel Xeon).", "r²SCAN single point, 37 runs (spin-polarised): from 6 s to 96 s (both of those: 20 atoms, 54 k-points, light settings) on 16 vCPUs, summing to 21 min.", "r²SCAN relaxation, 2 runs (20 atoms, spin-polarised): 5.1 min (128 k-points, 7 steps) and 10 min (250 k-points, 4 steps) on 16 vCPUs.", "r²SCAN single point with band energies, 2 runs (20 atoms, 250 k-points, spin-polarised): 57 s (bands at 112 k-points) and 74 s (bands at 39 k-points) on 16 vCPUs (Intel Xeon).", "r²SCAN single point with density of states (20 atoms, 54 k-points, 432-point k-mesh for the density of states, spin-polarised): 27 s on 16 vCPUs (AMD EPYC).", "r²SCAN+SOC single point with density of states (20 atoms, 54 k-points, 432-point k-mesh for the density of states): 1.9 min on 16 vCPUs (Intel Xeon).", "Together these used 11 vCPU-hours."]}}